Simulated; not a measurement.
{"formula": "Y6Si2SbSe3", "space_group": "C2/m", "property": "Bader charges", "method": {"name": "r²SCAN+rVV10, with Bader's analysis of the density", "program": "our DFT code", "known_error": "In our tests on over 100 crystals, our DFT code's and VASP's mean charges of an element differed by 0.01 e in the median, and by about 0.3 e at most, in perchlorates, where our DFT code's match a calculation with all the electrons."}, "notes": ["A Bader charge is not an oxidation state: in a salt it's usually smaller, and in an alloy it also counts how the atoms share the space.", "Our own script averages the atoms' charges, and gives any maximum of the density on a bond between two like atoms of a non-metal or metalloid to those atoms.", "Electrons between the atoms, as in an electride, count as an atom's unless the density has a maximum there.", "The values leave out spin–orbit coupling."], "structure": {"cell": {"a": 18.11, "b": 4.145, "c": 8.327, "beta": 103.09}, "sites": [["Y", "4i", 0.1706, 0, 0.1003], ["Y", "4i", 0.1711, 0, 0.5762], ["Y", "4i", 0.4934, 0, 0.74], ["Si", "4i", 0.3329, 0, 0.665], ["Sb", "2a", 0, 0, 0], ["Se", "2c", 0, 0, 0.5], ["Se", "4i", 0.3357, 0, 0.166]], "relaxed_in": "r²SCAN+rVV10", "starting_structure": "a calculated one from the Alexandria database"}, "values": {"mean_charges_e": {"Y": 1.75, "Si": -2.12, "Sb": -1.76, "Se": -1.49}, "mean_basin_volumes_Å3": {"Y": 16.2, "Si": 34.5, "Sb": 38.6, "Se": 33.3}}, "ground_state": {"method": "r²SCAN+rVV10", "program": "our DFT code", "energy_above_hull_meV_per_atom": 30, "magnetic_order": "none"}, "run_times": {"this_property": ["Our DFT code, r²SCAN+rVV10 single point with Bader charges (12 atoms, 288 k-points): 17 s on 16 vCPUs (AMD EPYC)."]}}